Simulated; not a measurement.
{"material": "amorphous Al₀.₇Ga₀.₃O₁.₅ on Ge", "family": "amorphous insulators on silicon, germanium and other cubic channels", "design": {"channel": "Ge", "host": "Al", "guest": "Ga", "share": 0.3, "nitrogen": 0}, "what": "one periodic stack of amorphous Al₀.₇Ga₀.₃O₁.₅ and Ge(001), with two interfaces", "formula": "Al42Ga18Ge88O106", "method": "A stack is periodic, with two abrupt interfaces on Ge(001), and has no native oxide, interlayer, hydrogen or fixed charge. The insulator has just enough extra anions to take the electrons of the faces' cut bonds. The insulator was melted and quenched between the faces by the learned potential PET-MAD, with every mass set to 25 u, under restraints that keep the channel whole, its back bonds free of anions, the anions apart and the film unpolarised. Then r²SCAN relaxed it for up to about eight steps at one k-point, with the channel's inner planes held, and lined up the two sides by the potentials at their atoms. The insulator's edges are medians over 6 cells of the glass alone, which PET-MAD quenched and r²SCAN relaxed. They are from PBE0 with 1/ε∞ of exact exchange, in one snapshot of PET-MAD's zero-point and 300 K vibrations. The channel's edges are HSE06's at r²SCAN's lattice, with the valence edge raised as spin–orbit coupling raises r²SCAN's. The code is our DFT code, but for the channel's lattice and spin–orbit shift and the glass's ε∞, which are VASP's.", "check_against_measurements": {"summary": "This method failed its check, against internal photoemission from one group on 12 channels and photoemission from seven groups on silicon. Between channels, a change in the insulator's conduction edge over the channel's valence edge was 0.68 eV off (root mean square), where 0.5 was allowed and predicting no change gives 0.70. A change of insulator was 0.69 eV off for electrons, against 0.64, and 0.87 for holes, against 0.92. Without silica, both were about twice as far off as predicting no change. Against internal photoemission, the conduction edges of insulators other than silica lay 0.5 eV too low on silicon, on average, and 0.5 eV too high on germanium. Barriers for holes were 0.7 eV too high on average, and Al₂O₃'s and HfO₂'s on silicon 0.9 to 2.3 eV too high. Nine of the alloy channels weren't compared, SiGe among them. The channel's gap, which the barrier for electrons subtracts, is unchecked, as are the density, the permittivity and the bonds.", "properties": {}}, "caveats": ["The potential feels no long-range field, and it sets where the ions near the interface end up, and so the interface's dipole. Melting eight pairs again in r²SCAN moved their mean barriers by up to 0.7 eV, and the standard errors leave that out.", "A stack has a gap if r²SCAN gives it over 0.3 eV at its one k-point. The others are averaged in, and the mean is unsound if they are the majority.", "By our own rule, a cell is partly crystallised if its cations' strongest Bragg peak is over half a perfect crystal's. Glassy ones have 0.15 to 0.4 of it, and some lie between.", "The hybrid's gaps of these glasses can miss those of real films by about 2 eV either way. Silica's is 9.9 eV against a measured 8.9 (Afanas'ev and Stesmans, 2000)."], "against_photoemission": "This very pair wasn't compared. In the check's Al₂O₃ on Ge, the insulator's conduction edge over the channel's valence edge is 0.58 eV above one group's measured value, and the barrier for holes is 0.48 eV above what follows from that group's gap of the insulator. This design may miss by another amount.", "this_stack": {"electron_barrier_ev": 1.499, "hole_barrier_ev": 4.09, "r2scan_gap_at_one_k_point_ev": 0.898}, "mean_of_all_stacks": {"electron_barrier_ev": 1.728, "hole_barrier_ev": 3.863, "percent_with_a_gap": 100.0}, "partly_crystallised": false, "strongest_bragg_peak_of_the_cations": 0.217, "mean_atom_of_the_channel_faces": {"bonds_to_insulator_anions": 2.0, "bonds_to_insulator_cations": 0.0, "bonds_along_the_face": 0.0, "share_with_under_four_bonds": 0.0}, "largest_force_left_ev_angstrom": 0.03, "quench_ps": 13.8, "structure_from_learned_potential": {"lattice_angstrom": [[11.361, 0.0, 0.0], [0.0, 11.361, 0.0], [0.0, 0.0, 32.694]], "sites_fractional": [["Ge", 0.992, 0.9816, 0.42], ["Ge", 0.2806, 0.2694, 0.4333], ["Ge", 0.0556, 0.5324, 0.4389], ["Ge", 0.2618, 0.7425, 0.432], ["Ge", 0.5541, 0.0331, 0.4379], ["Ge", 0.7563, 0.2435, 0.4306], ["Ge", 0.4875, 0.4801, 0.4388], ["Ge", 0.7914, 0.7807, 0.4357], ["Ge", 0.1356, 0.3804, 0.3918], ["Ge", 0.3924, 0.1235, 0.3938], ["Ge", 0.1386, 0.8654, 0.3866], ["Ge", 0.3872, 0.618, 0.391], ["Ge", 0.6286, 0.3773, 0.3929], ["Ge", 0.8762, 0.1262, 0.3847], ["Ge", 0.6398, 0.8777, 0.3927], ["Ge", 0.8913, 0.6248, 0.3962], ["Ge", 0.0064, 0.2562, 0.3478], ["Ge", 0.2579, 0.0046, 0.3487], ["Ge", 0.0029, 0.7461, 0.347], ["Ge", 0.2558, 0.5033, 0.347], ["Ge", 0.5049, 0.2539, 0.3482], ["Ge", 0.7491, 0.0013, 0.3453], ["Ge", 0.5061, 0.7534, 0.3498], ["Ge", 0.7556, 0.5048, 0.3511], ["Ge", 0.125, 0.125, 0.3041], ["Ge", 0.375, 0.375, 0.3041], ["Ge", 0.125, 0.625, 0.3041], ["Ge", 0.375, 0.875, 0.3041], ["Ge", 0.625, 0.125, 0.3041], ["Ge", 0.875, 0.375, 0.3041], ["Ge", 0.625, 0.625, 0.3041], ["Ge", 0.875, 0.875, 0.3041], ["Ge", 0.0, 0.0, 0.2606], ["Ge", 0.25, 0.25, 0.2606], ["Ge", 0.0, 0.5, 0.2606], ["Ge", 0.25, 0.75, 0.2606], ["Ge", 0.5, 0.0, 0.2606], ["Ge", 0.75, 0.25, 0.2606], ["Ge", 0.5, 0.5, 0.2606], ["Ge", 0.75, 0.75, 0.2606], ["Ge", 0.125, 0.375, 0.2172], ["Ge", 0.375, 0.125, 0.2172], ["Ge", 0.125, 0.875, 0.2172], ["Ge", 0.375, 0.625, 0.2172], ["Ge", 0.625, 0.375, 0.2172], ["Ge", 0.875, 0.125, 0.2172], ["Ge", 0.625, 0.875, 0.2172], ["Ge", 0.875, 0.625, 0.2172], ["Ge", 0.0, 0.25, 0.1737], ["Ge", 0.25, 0.0, 0.1737], ["Ge", 0.0, 0.75, 0.1737], ["Ge", 0.25, 0.5, 0.1737], ["Ge", 0.5, 0.25, 0.1737], ["Ge", 0.75, 0.0, 0.1737], ["Ge", 0.5, 0.75, 0.1737], ["Ge", 0.75, 0.5, 0.1737], ["Ge", 0.125, 0.125, 0.1303], ["Ge", 0.375, 0.375, 0.1303], ["Ge", 0.125, 0.625, 0.1303], ["Ge", 0.375, 0.875, 0.1303], ["Ge", 0.625, 0.125, 0.1303], ["Ge", 0.875, 0.375, 0.1303], ["Ge", 0.625, 0.625, 0.1303], ["Ge", 0.875, 0.875, 0.1303], ["Ge", 0.9995, 0.0029, 0.0848], ["Ge", 0.2447, 0.2551, 0.0858], ["Ge", 0.9964, 0.5025, 0.0841], ["Ge", 0.2469, 0.7523, 0.086], ["Ge", 0.4977, 0.0037, 0.0856], ["Ge", 0.7517, 0.2505, 0.0823], ["Ge", 0.5097, 0.489, 0.0891], ["Ge", 0.7479, 0.7535, 0.0896], ["Ge", 0.127, 0.3827, 0.0395], ["Ge", 0.3696, 0.1305, 0.0424], ["Ge", 0.1186, 0.8746, 0.0399], ["Ge", 0.3825, 0.617, 0.0525], ["Ge", 0.6213, 0.3734, 0.0377], ["Ge", 0.8822, 0.1288, 0.0374], ["Ge", 0.6345, 0.882, 0.0462], ["Ge", 0.858, 0.6281, 0.0445], ["Ge", 0.0148, 0.2543, 0.9916], ["Ge", 0.2198, 0.0329, 0.9984], ["Ge", 0.9688, 0.7607, 0.0008], ["Ge", 0.2914, 0.4854, 0.0038], ["Ge", 0.477, 0.2583, 0.9938], ["Ge", 0.7731, 0.9763, 0.9975], ["Ge", 0.5061, 0.7439, 0.0131], ["Ge", 0.7054, 0.5422, 0.9978], ["O", 0.2866, 0.8728, 0.6859], ["O", 0.3613, 0.7575, 0.9102], ["O", 0.7382, 0.1143, 0.6561], ["O", 0.3918, 0.9345, 0.5485], ["O", 0.8417, 0.3254, 0.465], ["O", 0.6569, 0.9591, 0.7122], ["O", 0.0116, 0.1683, 0.6084], ["O", 0.9819, 0.3831, 0.5546], ["O", 0.1876, 0.5198, 0.7443], ["O", 0.6592, 0.139, 0.4545], ["O", 0.6705, 0.4195, 0.7611], ["Al", 0.7657, 0.9668, 0.754], ["Al", 0.7026, 0.9576, 0.8526], ["O", 0.003, 0.6007, 0.8001], ["O", 0.5085, 0.2449, 0.5259], ["Al", 0.3732, 0.8863, 0.9417], ["Al", 0.9766, 0.1556, 0.7442], ["Al", 0.8406, 0.2291, 0.6708], ["Al", 0.7041, 0.3991, 0.8448], ["Al", 0.1028, 0.1991, 0.6548], ["Ga", 0.6958, 0.8385, 0.6762], ["O", 0.4425, 0.0591, 0.7148], ["Al", 0.1048, 0.4619, 0.5359], ["O", 0.2236, 0.7023, 0.8035], ["O", 0.2009, 0.6551, 0.6594], ["Ga", 0.6396, 0.6387, 0.5117], ["O", 0.1064, 0.4189, 0.8303], ["Al", 0.1839, 0.1251, 0.9152], ["O", 0.051, 0.4669, 0.487], ["Al", 0.3416, 0.0306, 0.8233], ["Al", 0.9677, 0.8648, 0.7083], ["O", 0.1558, 0.5849, 0.8922], ["O", 0.8777, 0.8719, 0.9781], ["Ga", 0.6179, 0.3416, 0.714], ["O", 0.494, 0.9365, 0.9127], ["O", 0.1797, 0.276, 0.9033], ["Ga", 0.0825, 0.1189, 0.8433], ["O", 0.0279, 0.7279, 0.7277], ["Al", 0.9096, 0.6875, 0.764], ["O", 0.4057, 0.8442, 0.9903], ["O", 0.5545, 0.457, 0.6805], ["Al", 0.984, 0.3224, 0.6031], ["O", 0.2086, 0.1106, 0.6735], ["O", 0.349, 0.4881, 0.8911], ["O", 0.4478, 0.1267, 0.8], ["O", 0.8509, 0.845, 0.6664], ["O", 0.7831, 0.3384, 0.7048], ["O", 0.3765, 0.79, 0.6119], ["O", 0.563, 0.6229, 0.6108], ["O", 0.7398, 0.5548, 0.6438], ["Ga", 0.5218, 0.7729, 0.5933], ["O", 0.5344, 0.5493, 0.4825], ["O", 0.0557, 0.0501, 0.8975], ["Ga", 0.6141, 0.1418, 0.7998], ["O", 0.8435, 0.0113, 0.8639], ["Ga", 0.8875, 0.2945, 0.517], ["O", 0.2697, 0.9811, 0.7759], ["Al", 0.6315, 0.2573, 0.5612], ["Ga", 0.7241, 0.0209, 0.6081], ["O", 0.8327, 0.1008, 0.7469], ["O", 0.0358, 0.9872, 0.7337], ["O", 0.0918, 0.0756, 0.4446], ["O", 0.3661, 0.4006, 0.6207], ["O", 0.7063, 0.0263, 0.9534], ["Al", 0.5854, 0.6029, 0.6646], ["O", 0.6438, 0.0883, 0.8755], ["O", 0.9523, 0.3108, 0.7618], ["O", 0.9501, 0.2199, 0.8471], ["O", 0.3965, 0.8907, 0.8368], ["O", 0.3778, 0.3732, 0.9793], ["O", 0.6777, 0.9889, 0.7994], ["Al", 0.1147, 0.1184, 0.4934], ["O", 0.3797, 0.3726, 0.4589], ["Ga", 0.0782, 0.6356, 0.6207], ["Al", 0.9464, 0.8609, 0.624], ["O", 0.1562, 0.6458, 0.4542], ["Ga", 0.3457, 0.2767, 0.5249], ["Al", 0.9824, 0.3386, 0.814], ["O", 0.2696, 0.5926, 0.9673], ["O", 0.8496, 0.8384, 0.7468], ["O", 0.2465, 0.0959, 0.8584], ["O", 0.2399, 0.2124, 0.484], ["O", 0.6348, 0.8171, 0.8591], ["O", 0.8714, 0.3502, 0.6368], ["Al", 0.4295, 0.1824, 0.7483], ["Ga", 0.0157, 0.6554, 0.9095], ["O", 0.3706, 0.3169, 0.7411], ["O", 0.0236, 0.6649, 0.9644], ["O", 0.7165, 0.559, 0.8528], ["O", 0.8261, 0.707, 0.8117], ["Al", 0.6807, 0.6938, 0.8285], ["O", 0.008, 0.5469, 0.6638], ["O", 0.8484, 0.4303, 0.814], ["O", 0.9665, 0.7877, 0.886], ["Al", 0.9797, 0.9313, 0.8728], ["O", 0.8639, 0.5478, 0.7322], ["Ga", 0.3604, 0.9293, 0.7312], ["Al", 0.6757, 0.5193, 0.5951], ["Al", 0.1564, 0.5624, 0.8011], ["O", 0.5138, 0.9864, 0.489], ["O", 0.1246, 0.3398, 0.6294], ["O", 0.6091, 0.373, 0.5967], ["Al", 0.8588, 0.4172, 0.9221], ["O", 0.5482, 0.2336, 0.6728], ["Al", 0.2614, 0.0043, 0.5644], ["Al", 0.8821, 0.5753, 0.8376], ["O", 0.9895, 0.7414, 0.5964], ["O", 0.1464, 0.5385, 0.5821], ["O", 0.9867, 0.1628, 0.5196], ["O", 0.6117, 0.6648, 0.7812], ["O", 0.7207, 0.5511, 0.5469], ["Al", 0.8298, 0.4093, 0.7561], ["O", 0.8969, 0.8912, 0.4507], ["O", 0.9267, 0.5276, 0.8886], ["O", 0.0921, 0.1466, 0.7848], ["Al", 0.5979, 0.098, 0.6957], ["Ga", 0.4836, 0.0769, 0.5405], ["Al", 0.4784, 0.8121, 0.8749], ["Al", 0.5736, 0.515, 0.7831], ["O", 0.5055, 0.1784, 0.949], ["Al", 0.5141, 0.6906, 0.7351], ["Al", 0.3589, 0.7615, 0.8068], ["O", 0.1288, 0.1479, 0.9723], ["Al", 0.4445, 0.8503, 0.5074], ["O", 0.7769, 0.2509, 0.5517], ["O", 0.2376, 0.3782, 0.5462], ["O", 0.4262, 0.8017, 0.758], ["O", 0.7729, 0.3252, 0.8889], ["O", 0.4543, 0.5465, 0.751], ["O", 0.335, 0.1426, 0.5588], ["O", 0.9832, 0.1964, 0.6898], ["O", 0.7252, 0.7391, 0.4805], ["Al", 0.2923, 0.6162, 0.9166], ["Ga", 0.0072, 0.0607, 0.5666], ["O", 0.8806, 0.9719, 0.5903], ["Ga", 0.8571, 0.4929, 0.6749], ["O", 0.5947, 0.1926, 0.7441], ["O", 0.7633, 0.4956, 0.9523], ["Ga", 0.1101, 0.6054, 0.7051], ["O", 0.4518, 0.6731, 0.8419], ["O", 0.9542, 0.3255, 0.9498], ["Ga", 0.1889, 0.4175, 0.8806], ["Al", 0.4168, 0.5168, 0.8451], ["O", 0.3077, 0.4821, 0.8092], ["Al", 0.1142, 0.9903, 0.7782], ["O", 0.3462, 0.8037, 0.4713], ["O", 0.4452, 0.6727, 0.6846], ["O", 0.6104, 0.1008, 0.5768], ["O", 0.0553, 0.9536, 0.8254], ["Ga", 0.5009, 0.3548, 0.6396], ["Al", 0.8005, 0.1782, 0.8645], ["Al", 0.2333, 0.415, 0.6008], ["O", 0.1368, 0.0116, 0.5315], ["O", 0.5443, 0.4378, 0.8292], ["O", 0.6385, 0.8797, 0.6224], ["O", 0.2689, 0.0038, 0.9449], ["Al", 0.5829, 0.0645, 0.9255], ["O", 0.7104, 0.2458, 0.8234], ["O", 0.54, 0.7583, 0.5361], ["Al", 0.3311, 0.741, 0.6588], ["O", 0.1779, 0.9722, 0.6055], ["Al", 0.3282, 0.4555, 0.7561], ["Al", 0.1872, 0.967, 0.6583], ["O", 0.0517, 0.8946, 0.6623], ["O", 0.5977, 0.6503, 0.9813], ["O", 0.6461, 0.7045, 0.7013]]}, "structure_after_r2scan": {"lattice_angstrom": [[11.361, 0.0, 0.0], [0.0, 11.361, 0.0], [0.0, 0.0, 32.694]], "sites_fractional": [["Ge", 0.9838, 0.9772, 0.42], ["Ge", 0.273, 0.2659, 0.4328], ["Ge", 0.0494, 0.5311, 0.4379], ["Ge", 0.2548, 0.7383, 0.4312], ["Ge", 0.5457, 0.0292, 0.4372], ["Ge", 0.7497, 0.2339, 0.4298], ["Ge", 0.4807, 0.4742, 0.4391], ["Ge", 0.7851, 0.7787, 0.4358], ["Ge", 0.13, 0.3786, 0.3921], ["Ge", 0.3874, 0.1227, 0.3939], ["Ge", 0.1351, 0.8658, 0.3873], ["Ge", 0.3823, 0.6141, 0.3912], ["Ge", 0.6261, 0.3742, 0.3937], ["Ge", 0.8715, 0.1207, 0.3837], ["Ge", 0.6348, 0.8746, 0.393], ["Ge", 0.8868, 0.6246, 0.3965], ["Ge", 0.0029, 0.2529, 0.3473], ["Ge", 0.2553, 0.0026, 0.3481], ["Ge", 0.0012, 0.7449, 0.347], ["Ge", 0.2525, 0.4999, 0.3466], ["Ge", 0.5029, 0.2521, 0.348], ["Ge", 0.744, 0.9972, 0.3445], ["Ge", 0.5029, 0.7498, 0.3492], ["Ge", 0.7533, 0.5031, 0.3506], ["Ge", 0.125, 0.125, 0.3041], ["Ge", 0.375, 0.375, 0.3041], ["Ge", 0.125, 0.625, 0.3041], ["Ge", 0.375, 0.875, 0.3041], ["Ge", 0.625, 0.125, 0.3041], ["Ge", 0.875, 0.375, 0.3041], ["Ge", 0.625, 0.625, 0.3041], ["Ge", 0.875, 0.875, 0.3041], ["Ge", 0.0, 0.0, 0.2606], ["Ge", 0.25, 0.25, 0.2606], ["Ge", 0.0, 0.5, 0.2606], ["Ge", 0.25, 0.75, 0.2606], ["Ge", 0.5, 0.0, 0.2606], ["Ge", 0.75, 0.25, 0.2606], ["Ge", 0.5, 0.5, 0.2606], ["Ge", 0.75, 0.75, 0.2606], ["Ge", 0.125, 0.375, 0.2172], ["Ge", 0.375, 0.125, 0.2172], ["Ge", 0.125, 0.875, 0.2172], ["Ge", 0.375, 0.625, 0.2172], ["Ge", 0.625, 0.375, 0.2172], ["Ge", 0.875, 0.125, 0.2172], ["Ge", 0.625, 0.875, 0.2172], ["Ge", 0.875, 0.625, 0.2172], ["Ge", 0.0, 0.25, 0.1737], ["Ge", 0.25, 0.0, 0.1737], ["Ge", 0.0, 0.75, 0.1737], ["Ge", 0.25, 0.5, 0.1737], ["Ge", 0.5, 0.25, 0.1737], ["Ge", 0.75, 0.0, 0.1737], ["Ge", 0.5, 0.75, 0.1737], ["Ge", 0.75, 0.5, 0.1737], ["Ge", 0.125, 0.125, 0.1303], ["Ge", 0.375, 0.375, 0.1303], ["Ge", 0.125, 0.625, 0.1303], ["Ge", 0.375, 0.875, 0.1303], ["Ge", 0.625, 0.125, 0.1303], ["Ge", 0.875, 0.375, 0.1303], ["Ge", 0.625, 0.625, 0.1303], ["Ge", 0.875, 0.875, 0.1303], ["Ge", 0.9975, 0.0037, 0.085], ["Ge", 0.243, 0.255, 0.086], ["Ge", 0.9952, 0.5021, 0.0849], ["Ge", 0.2449, 0.7539, 0.0867], ["Ge", 0.4953, 0.0045, 0.0865], ["Ge", 0.7496, 0.2514, 0.0834], ["Ge", 0.5065, 0.491, 0.0895], ["Ge", 0.7475, 0.7531, 0.09], ["Ge", 0.1222, 0.3813, 0.0393], ["Ge", 0.3657, 0.1284, 0.0424], ["Ge", 0.1149, 0.8734, 0.0397], ["Ge", 0.3772, 0.6175, 0.0529], ["Ge", 0.6174, 0.3725, 0.0386], ["Ge", 0.8746, 0.1268, 0.0379], ["Ge", 0.629, 0.8799, 0.0475], ["Ge", 0.8568, 0.6264, 0.0447], ["Ge", 0.0053, 0.2518, 0.993], ["Ge", 0.2118, 0.0337, 0.9991], ["Ge", 0.9631, 0.7624, 0.0017], ["Ge", 0.2862, 0.4845, 0.005], ["Ge", 0.4712, 0.258, 0.9953], ["Ge", 0.7643, 0.9746, 0.999], ["Ge", 0.5021, 0.7427, 0.0139], ["Ge", 0.7011, 0.5407, 0.9995], ["O", 0.2661, 0.8677, 0.6842], ["O", 0.3457, 0.7547, 0.9106], ["O", 0.7219, 0.1078, 0.6562], ["O", 0.3853, 0.9275, 0.5498], ["O", 0.835, 0.3097, 0.4661], ["O", 0.6387, 0.9542, 0.7122], ["O", 0.9861, 0.158, 0.6109], ["O", 0.9717, 0.3735, 0.5533], ["O", 0.1659, 0.5134, 0.7451], ["O", 0.651, 0.1331, 0.4547], ["O", 0.6507, 0.4113, 0.7607], ["Al", 0.747, 0.9613, 0.7539], ["Al", 0.686, 0.9531, 0.8525], ["O", 0.9824, 0.5971, 0.8007], ["O", 0.4988, 0.2409, 0.5261], ["Al", 0.3609, 0.8828, 0.9423], ["Al", 0.9553, 0.1534, 0.7448], ["Al", 0.8241, 0.2238, 0.6696], ["Al", 0.6849, 0.396, 0.8458], ["Al", 0.0821, 0.1941, 0.655], ["Ga", 0.6753, 0.8324, 0.6761], ["O", 0.4238, 0.0519, 0.714], ["Al", 0.0933, 0.4542, 0.5348], ["O", 0.2034, 0.6968, 0.8044], ["O", 0.1802, 0.6485, 0.6596], ["Ga", 0.631, 0.6359, 0.511], ["O", 0.0861, 0.415, 0.831], ["Al", 0.1678, 0.1199, 0.9152], ["O", 0.0419, 0.4664, 0.4862], ["Al", 0.3231, 0.0271, 0.8227], ["Al", 0.949, 0.8576, 0.7079], ["O", 0.1394, 0.579, 0.8934], ["O", 0.8689, 0.8712, 0.9796], ["Ga", 0.6015, 0.3351, 0.7126], ["O", 0.4788, 0.9348, 0.9122], ["O", 0.1638, 0.272, 0.9038], ["Ga", 0.064, 0.1143, 0.8431], ["O", 0.0084, 0.7211, 0.7277], ["Al", 0.8891, 0.6816, 0.7638], ["O", 0.4027, 0.8424, 0.9902], ["O", 0.5359, 0.4512, 0.6803], ["Al", 0.9627, 0.3111, 0.6012], ["O", 0.1877, 0.103, 0.6727], ["O", 0.3329, 0.4839, 0.8916], ["O", 0.4316, 0.1205, 0.7995], ["O", 0.8312, 0.8351, 0.6671], ["O", 0.7663, 0.3332, 0.7042], ["O", 0.3557, 0.7839, 0.6115], ["O", 0.5436, 0.6195, 0.6107], ["O", 0.7196, 0.5496, 0.6443], ["Ga", 0.5018, 0.7694, 0.5922], ["O", 0.5257, 0.543, 0.4833], ["O", 0.0403, 0.0431, 0.8976], ["Ga", 0.5985, 0.1384, 0.7983], ["O", 0.828, 0.0051, 0.8629], ["Ga", 0.8782, 0.2781, 0.5175], ["O", 0.2507, 0.9786, 0.775], ["Al", 0.6208, 0.2534, 0.5613], ["Ga", 0.711, 0.0144, 0.6076], ["O", 0.8128, 0.0962, 0.7481], ["O", 0.0161, 0.9805, 0.7329], ["O", 0.0717, 0.0813, 0.445], ["O", 0.3437, 0.3978, 0.6247], ["O", 0.6917, 0.0194, 0.9551], ["Al", 0.5652, 0.5976, 0.6643], ["O", 0.6325, 0.0844, 0.877], ["O", 0.9306, 0.3067, 0.7631], ["O", 0.9312, 0.2155, 0.8477], ["O", 0.376, 0.8867, 0.8364], ["O", 0.3727, 0.3727, 0.9809], ["O", 0.6594, 0.9849, 0.7994], ["Al", 0.1053, 0.1109, 0.494], ["O", 0.3723, 0.3664, 0.4602], ["Ga", 0.0593, 0.6226, 0.6204], ["Al", 0.9238, 0.8475, 0.6239], ["O", 0.1474, 0.645, 0.4537], ["Ga", 0.336, 0.273, 0.5225], ["Al", 0.9609, 0.336, 0.8152], ["O", 0.262, 0.59, 0.9681], ["O", 0.8311, 0.8333, 0.7469], ["O", 0.2284, 0.0932, 0.8577], ["O", 0.23, 0.2064, 0.4832], ["O", 0.6154, 0.8135, 0.8583], ["O", 0.8539, 0.345, 0.636], ["Al", 0.4101, 0.1746, 0.7477], ["Ga", 0.9991, 0.6512, 0.9096], ["O", 0.3473, 0.308, 0.7423], ["O", 0.0182, 0.671, 0.9638], ["O", 0.6964, 0.5561, 0.8541], ["O", 0.8031, 0.7012, 0.811], ["Al", 0.6581, 0.6879, 0.828], ["O", 0.989, 0.5374, 0.6644], ["O", 0.8273, 0.4276, 0.8146], ["O", 0.9481, 0.7806, 0.8844], ["Al", 0.9634, 0.9252, 0.8722], ["O", 0.8435, 0.5427, 0.7324], ["Ga", 0.3389, 0.9232, 0.7301], ["Al", 0.6577, 0.5168, 0.595], ["Al", 0.1354, 0.5578, 0.8016], ["O", 0.5022, 0.9839, 0.4888], ["O", 0.1052, 0.3298, 0.6275], ["O", 0.5906, 0.3701, 0.5962], ["Al", 0.8449, 0.4114, 0.9226], ["O", 0.5303, 0.2271, 0.6716], ["Al", 0.2516, 0.9971, 0.5626], ["Al", 0.8612, 0.5733, 0.8383], ["O", 0.9675, 0.7273, 0.5971], ["O", 0.1312, 0.5298, 0.5818], ["O", 0.9822, 0.1513, 0.524], ["O", 0.589, 0.6561, 0.7809], ["O", 0.7091, 0.5508, 0.548], ["Al", 0.8097, 0.405, 0.7562], ["O", 0.8893, 0.8892, 0.4516], ["O", 0.9096, 0.5234, 0.8888], ["O", 0.0711, 0.1415, 0.7844], ["Al", 0.5791, 0.0917, 0.6947], ["Ga", 0.4734, 0.0731, 0.5396], ["Al", 0.4598, 0.81, 0.8745], ["Al", 0.5524, 0.506, 0.7821], ["O", 0.4977, 0.1774, 0.9504], ["Al", 0.4913, 0.6831, 0.7349], ["Al", 0.3381, 0.7573, 0.8069], ["O", 0.1176, 0.1445, 0.973], ["Al", 0.4354, 0.8471, 0.5068], ["O", 0.7685, 0.2494, 0.555], ["O", 0.2273, 0.3714, 0.546], ["O", 0.4032, 0.795, 0.7576], ["O", 0.7556, 0.3215, 0.8896], ["O", 0.432, 0.5379, 0.7506], ["O", 0.3236, 0.1366, 0.5573], ["O", 0.965, 0.1947, 0.6911], ["O", 0.7145, 0.7383, 0.4803], ["Al", 0.2766, 0.6124, 0.9171], ["Ga", 0.0068, 0.0449, 0.57], ["O", 0.8663, 0.9619, 0.591], ["Ga", 0.8373, 0.485, 0.6744], ["O", 0.5752, 0.1872, 0.743], ["O", 0.7559, 0.4943, 0.9535], ["Ga", 0.0897, 0.5981, 0.7052], ["O", 0.4323, 0.6697, 0.8419], ["O", 0.9397, 0.3198, 0.9511], ["Ga", 0.1731, 0.4131, 0.8806], ["Al", 0.3983, 0.5131, 0.8452], ["O", 0.2879, 0.4768, 0.8098], ["Al", 0.0944, 0.9862, 0.7773], ["O", 0.3369, 0.8002, 0.4712], ["O", 0.4238, 0.666, 0.6844], ["O", 0.5996, 0.0967, 0.5765], ["O", 0.0391, 0.9491, 0.825], ["Ga", 0.4824, 0.3496, 0.6389], ["Al", 0.7811, 0.1737, 0.865], ["Al", 0.2162, 0.4052, 0.6002], ["O", 0.1323, 0.9965, 0.5285], ["O", 0.5256, 0.4338, 0.8292], ["O", 0.6194, 0.8763, 0.6227], ["O", 0.2569, 0.0011, 0.9454], ["Al", 0.5702, 0.0605, 0.9266], ["O", 0.6909, 0.2421, 0.824], ["O", 0.5288, 0.7533, 0.5358], ["Al", 0.3104, 0.7334, 0.6582], ["O", 0.1533, 0.9773, 0.6027], ["Al", 0.3058, 0.4472, 0.7566], ["Al", 0.1654, 0.9611, 0.6566], ["O", 0.0325, 0.8849, 0.6609], ["O", 0.5936, 0.648, 0.983], ["O", 0.6237, 0.6995, 0.7015]]}, "definitions": "The barrier for holes is the channel's valence edge less the insulator's, and that for electrons is the insulator's conduction edge less the channel's. By our own rule, the glass's valence edge passes over one filled level for every 20 anions, which in oxides usually puts it 0.2 to 0.7 eV under the highest, and with nitrogen can put it further. Its conduction edge passes over up to as many empty levels that are spread over fewer than ten atoms.", "run_times": ["r²SCAN and HSE06 on the channel's crystal in our DFT code (8 atoms): 44 s on 16 vCPUs (Intel Xeon).", "melt, quench and vibrations of the glass with PET-MAD, 6 runs (125 atoms): 1,809 to 3,033 s each on 4 vCPUs (AMD EPYC, Intel Xeon).", "r²SCAN relaxation of the glass in our DFT code, 6 runs (125 atoms): 130 to 569 s each on 16 vCPUs (AMD EPYC).", "levels of the glass in our DFT code, once with HSE06 and twice with dielectric-dependent PBE0, 6 runs (125 atoms): 205 to 572 s each on 16 vCPUs (AMD EPYC, Intel Xeon).", "melt and quench of the insulator on the channel with PET-MAD, 10 runs (254 atoms): 967 to 1,960 s each on 16 vCPUs (AMD EPYC, Intel Xeon).", "r²SCAN relaxation of the stack in our DFT code, 10 runs (254 atoms): 199 to 619 s each on 16 vCPUs (AMD EPYC, Intel Xeon)."]}